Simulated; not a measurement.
{"formula": "Al3TiN4", "space_group": "Pm-3m", "property": "Raman spectrum", "method": {"name": "harmonic modes at Γ, from force constants by displacements in r²SCAN", "program": "The DFT code, with our own scripts for the modes and their symmetries", "known_error": "In our tests on 8 metals, half of 23 measured Raman lines were met within 2.1%, but three were 13 to 15% off."}, "notes": ["Scattering by magnons is left out.", "The k-points can move a metal's low modes far: in our tests a denser mesh raised one by half in one metal, and made a large imaginary one real in another."], "caution": "The crystal's structure or ground state is in some doubt; see the notes after the results.", "values": {"lines_allowed_by_symmetry": 0, "strongest_line_cm-1": null, "strongest_line_percent_of_area": null, "strongest_line_efficiency_1e-9_per_cm_per_sr": 0, "total_efficiency_1e-9_per_cm_per_sr": 0, "lines": [], "optical_modes_by_where_symmetry_allows_them": {"infrared": "5T1u", "neither Raman nor infrared": "2T2u"}}, "structure": {"cell": {"a": 4.109}, "sites": [["Al", "3c", 0, 0.5, 0.5], ["Ti", "1a", 0, 0, 0], ["N", "1b", 0.5, 0.5, 0.5], ["N", "3d", 0.5, 0, 0]], "relaxed_in": "r²SCAN", "starting_structure": "an ordered model of a disordered alloy, made by putting other elements into a structure from the Materials Project or the Crystallography Open Database and relaxing it with the learned potential PET-OMat"}, "ground_state": {"method": "r²SCAN", "program": "dft", "energy_above_hull_meV_per_atom": 293, "magnetic_order": "ferromagnetic", "kind_of_order_is_decided_in_this_method": false}, "notes_on_the_results": {"notes": ["There is no first-order Raman line. Weaker scattering by pairs of phonons isn't calculated.", "A separate calculation of its harmonic spectrum, by frozen waves, found no imaginary mode at its own wavevectors.", "The remaining notes are on the crystal's structure and ground state.", "The magnetic order is undecided, since the lowest states are too close to rank with confidence. DFT often gives a metal weak moments that the real one lacks, so this one's may not be real."]}, "run_times": {"this_property": ["r²SCAN finite-difference Γ-point phonons with their ground state (8 atoms, 1,372 k-points, spin-polarised): 52 s on 16 vCPUs (AMD EPYC)."]}}